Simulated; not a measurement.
{"title": "Diffusion of Sc through Re, by vacancies", "series": ["Guests in Re, on the host's site", "Sc in elemental metals, on the host's site"], "method": "Plane-wave PAW DFT in our DFT code, in a neutral periodic cell of the ideal crystal, of fixed size, at 0 K, with no zero-point energy or spin–orbit coupling. The learned potential PET-OMat-S 1.0 proposed starting structures, and gives none of the values. r²SCAN relaxed them with quicker settings: a 2×2×2 k-mesh, a smearing of 0.2 eV, coarser grids, larger cores for a host's late metals, and plane waves that fade out around 390 eV. r²SCAN's energies are single points at those structures, on a 6×6×5 mesh (interpolated from a coarser one) with that cutoff at 450 eV and a search for lower electronic and magnetic states, and are extrapolated from a smearing of 0.1 eV to none. PBEsol, RPBE and optB86b-vdW gave single points on the coarse mesh, with spin only where r²SCAN has moments and with those structures stretched to each one's own lattice, and take r²SCAN's correction for the mesh.", "search": "The potential found 7 forms and tried 49 paths between them. r²SCAN then made 9 relaxations, screened the saddles that could matter by single points, and made 9 climbing-image elastic bands, from bent starts. No saddle's vibrations were calculated. The search allows one vacancy, within 5.0 Å of the guest, and at most one host atom on a wrong site, so it leaves out clusters of vacancies. This is diffusion through the perfect lattice, while in a real film grain boundaries are often much faster.", "definitions": "The migration barrier is the highest saddle of the lowest path found on which the guest can travel without end, over the defect's lowest form. The pair has to travel as a whole, so the vacancy must also get round the guest, or leave it and come back. A binding energy is positive where the two attract. The activation energies are the highest saddle over the lone guest on its site, with and without the cost of making the vacancy, and hold at low temperature while few guests are paired. But where a vacancy costs less than the binding energy, most guests on these sites are paired in equilibrium, so the one with equilibrium vacancies counts from the pair, and equals the migration barrier. Clusters aren't allowed for. A guest that prefers another sort of site has to pay that difference too. A removed host atom joins the host. A relaxation volume is by how much the defect would swell the crystal at a fixed shape (which the bulk modulus also assumes), and directions are on the conventional cell's three axes.", "known_errors": "Against measurements, the main method's activation energies were 7% off on average (0.23 eV, and at worst 32% too low, for Pt in Pt) for self-diffusion in 9 metals, and 6% off on average (0.22 eV, and at worst 17% too high, for Al in Zr) for 14 solutes in Ni, W, Ti and Zr. Differences between guests in one host were off by 0.28 eV, which is 74% of their mean size, and 10 of the 11 over 0.3 eV had the right sign. That misses our mark for the differences. The barrier wasn't checked apart from the other terms. In tests, a final mesh 1.6 times as dense moved 9 barriers by 0.01 eV on average (0.4% of their size, and 0.03 eV at most), and 21 vacancies' formation energies by 0.03 eV on average (1.4% of their size, and 0.13 eV at most). Cells of twice the size moved 14 barriers by 0.09 eV on average (3.0% of their size, and 0.39 eV at most), and 12 vacancies' formation energies by 0.07 eV on average (2.3% of their size, and 0.29 eV at most). VASP in our DFT code's place moved 7 barriers by 0.01 eV on average (0.3% of their size, and 0.02 eV at most), and 4 vacancies' formation energies by 0.01 eV on average (0.3% of their size, and 0.02 eV at most). The search can miss a lower path or form. Of 53 routes that a test searched again, twice as hard and with other potentials, 4 ended with a saddle or a resting form over 0.1 eV lower, and 2 with one that much higher, by up to 23% of the barrier. Binding energies are less sure in proportion. The denser mesh moved 7 of them by 0.03 eV on average (9% of their size, and 0.06 eV at most), and the larger cells moved 10 by 0.04 eV (10%, and 0.14 eV at most).", "host": {"name": "Re", "structure": "hexagonal close-packed", "space_group": "P6_3/mmc (194)", "r²SCAN lattice constants, Å": [2.759, 2.759, 4.46], "r²SCAN bulk modulus, GPa": 387, "supercell": "96 sites, at least 11.04 Å from their images"}, "values": {"migration barrier, eV": {"r²SCAN": 1.65, "PBEsol": 1.74, "RPBE": 1.57, "optB86b-vdW": 1.67}, "vacancy's formation energy, eV": {"r²SCAN": 3.25, "PBEsol": 3.49, "RPBE": 3.13, "optB86b-vdW": 3.33}, "activation energy with equilibrium vacancies, eV": {"r²SCAN": 4.36, "PBEsol": 4.68, "RPBE": 4.19, "optB86b-vdW": 4.51}, "binding energy of the lowest pair, eV": {"r²SCAN": 0.54, "PBEsol": 0.55, "RPBE": 0.51, "optB86b-vdW": 0.5}, "activation energy at a fixed concentration of vacancies, eV": {"r²SCAN": 1.1, "PBEsol": 1.19, "RPBE": 1.06, "optB86b-vdW": 1.17}, "r²SCAN binding energy of a pair 4.77 Å apart, partly with the quicker settings, eV": 0.13, "the path's highest hop that moves the guest": {"in which": "the guest moves 1.88 Å", "its top over the lowest pair, eV": {"r²SCAN": 0.1, "PBEsol": 0.11, "RPBE": 0.1, "optB86b-vdW": 0.12}}, "directions": "That barrier is for travel within the (0 0 1) plane or any equivalent. A vacancy that goes further than 5.0 Å from the guest wasn't tried, and might open more directions at that barrier.", "migration barrier in all three dimensions (an upper bound), eV": {"r²SCAN": 1.74, "PBEsol": 1.86, "RPBE": 1.67, "optB86b-vdW": 1.79}, "agreement": "r²SCAN, PBEsol, RPBE and optB86b-vdW put the migration barrier from 1.57 to 1.74 eV, a spread of 10% of r²SCAN's value."}, "rates": {"about": "Each is log₁₀ of a rate in s⁻¹, as ν exp(−E/kT) with that functional's energy. ν is 2.6 THz, the frequency in a sine-shaped well of the limiting hop's r²SCAN height, length and mass. That leaves out the entropy and the number of equivalent hops, which can add two or more decades, and an error of 0.1 eV is 0.75 decades at 400 °C.", "one pair's passages over the highest saddle": {"100 °C": {"r²SCAN": -9.8, "PBEsol": -11.1, "RPBE": -8.8, "optB86b-vdW": -10.2}, "400 °C": {"r²SCAN": 0.1, "PBEsol": -0.6, "RPBE": 0.6, "optB86b-vdW": -0.1}, "800 °C": {"r²SCAN": 4.7, "PBEsol": 4.2, "RPBE": 5.0, "optB86b-vdW": 4.6}}, "one guest atom's, with equilibrium vacancies": {"100 °C": {"r²SCAN": -46.4, "PBEsol": -50.8, "RPBE": -44.2, "optB86b-vdW": -48.5}, "400 °C": {"r²SCAN": -20.2, "PBEsol": -22.6, "RPBE": -19.0, "optB86b-vdW": -21.3}, "800 °C": {"r²SCAN": -8.0, "PBEsol": -9.6, "RPBE": -7.3, "optB86b-vdW": -8.8}}}, "the lowest form, in r²SCAN": {"form": "The guest is on a site of Re, 0.56 Å from its centre. Empty site: Re (2.2 Å from the guest).", "guest's nearest atoms' distances, Å": {"Re": [2.67, 2.67, 2.68, 2.68, 2.83, 2.83, 3.05, 3.05, 3.05, 3.07, 3.27, 3.41, 3.41]}, "guest's Bader charge, e": 1.46, "guest's Bader volume, Å³": 9.8, "guest's moment, μB": 0.0, "relaxation volume, Å³": 0.0, "atoms around the guest (x y z from it, Å)": "Re 0.87 2.52 0.00; Re 0.84 -2.54 0.00; Re 0.87 -0.87 2.38; Re 0.87 -0.87 -2.38; Re -0.59 1.57 2.28; Re -0.59 1.57 -2.28; Re -1.91 2.38 0.00; Re -1.91 -0.80 2.24; Re -1.91 -0.80 -2.24; Re -1.95 -2.38 0.00; Re -3.27 -0.05 0.00; Re 2.15 1.52 2.16; Re 2.15 1.53 -2.16"}, "the highest saddle, in r²SCAN": {"on a hop in which": "an atom of Re moves 2.58 Å", "that atom's nearest atoms' distances, Å": {"Re": [2.52, 2.52, 2.53, 2.53, 2.97, 2.97, 3.05, 3.05], "Sc": [3.24]}, "guest's nearest atoms' distances, Å": {"Re": [2.71, 2.71, 2.81, 2.82, 2.82, 2.82, 2.86, 2.95, 2.95, 2.95, 2.95, 3.24]}, "guest's Bader charge, e": 1.48, "guest's Bader volume, Å³": 9.4, "guest's moment, μB": 0.0, "relaxation volume, Å³": 1.7, "atoms around the guest (x y z from it, Å)": "Re 1.29 -2.37 -0.11; Re 2.70 0.07 -0.11; Re -1.59 -2.32 -0.10; Re -1.69 -0.68 2.15; Re -0.26 1.81 2.14; Re 1.21 2.54 -0.10; Re 1.24 -0.71 -2.48; Re -1.55 -0.70 -2.41; Re -0.17 1.70 -2.41; Re -2.95 0.10 -0.14; Re -1.56 2.51 -0.14; Re 0.57 -0.33 3.18"}, "path": {"about": "Energies here are r²SCAN's with the quicker settings, over form A, which is the lowest with the final ones. These hops can be repeated without end, and each round advances the guest by 1.38 Å along [0 1 0] on average.", "forms": {"A": {"energy, eV": 0.0, "form": "The guest is on a site of Re, 0.56 Å from its centre. Empty site: Re (2.2 Å from the guest)."}, "B": {"energy, eV": 0.01, "form": "The guest is on a site of Re, 0.43 Å from its centre. Empty site: Re (2.3 Å from the guest)."}, "C": {"energy, eV": 0.24, "form": "The guest is on a site of Re, 0.08 Å from its centre. Empty site: Re (4.5 Å from the guest)."}}, "hops": [{"from": "B", "to": "C", "in which": "an atom of Re moves 2.58 Å", "top, eV": 1.74}, {"from": "C", "to": "B", "in which": "an atom of Re moves 2.58 Å", "top, eV": 1.74}, {"from": "B", "to": "B", "in which": "the guest moves 1.88 Å", "top, eV": 0.18}]}, "run_times": ["r²SCAN relaxation of the perfect supercell, in our DFT code (96 atoms): 49 s on 16 vCPUs (AMD EPYC).", "r²SCAN single points at the full cutoff, on the fine mesh with a search for lower electronic states, and on the coarse mesh, in our DFT code, 2 runs (95 to 96 atoms): 520 to 532 s each on 16 vCPUs (AMD EPYC).", "single points in PBEsol, RPBE, optB86b-vdW, in our DFT code, 2 runs (95 to 96 atoms): 114 to 126 s each on 8 vCPUs (AMD EPYC).", "relaxations of a reference crystal or molecule in each functional, in our DFT code, 4 runs (2 atoms): 7 to 20 s each on 8 vCPUs (AMD EPYC).", "a search for forms and paths with the learned potential PET-OMat-S 1.0, which only proposes structures (95 atoms): 234 s on 8 vCPUs (Intel Xeon).", "a stretch of the search for the lowest path, which is many r²SCAN relaxations and elastic bands, in our DFT code (95 atoms): 133 s on one H100.", "r²SCAN single points at the full cutoff, on the fine mesh with a search for lower electronic states, and on the coarse mesh, in our DFT code, 6 runs (95 to 96 atoms): 32 to 37 s each on one H100.", "single points in PBEsol, RPBE, optB86b-vdW, in our DFT code, 2 runs (95 to 96 atoms): 16 to 35 s each on one H100.", "a search for single sites' forms with the learned potential PET-OMat-S 1.0, which only proposes structures, 2 runs (95 to 96 atoms): 52 to 129 s each on 4 vCPUs (AMD EPYC).", "r²SCAN relaxations of one site, in our DFT code, 2 runs (95 to 96 atoms): 41 to 90 s each on 8 vCPUs (AMD EPYC, AMD EPYC 9755)."]}